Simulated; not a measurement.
{"material": "amorphous Si₆₇B₃₃ oxynitride with 14% N", "nominal_atomic_percent": {"B": 12.15, "N": 8.84, "O": 54.32, "Si": 24.68}, "how_its_cells_were_made": "The learned potential PET-MAD-S 1.6 cooled 6 melts of about 101 atoms (starting temperature 4100 to 4500 K) at 110 to 120 K/ps, with its pressure corrected to DFT's, to 45% of their starting temperature, and then to 300 K in a few ps. VASP, in r²SCAN+rVV10 without spin, then relaxed each glass's atoms and volume at 0 K. Springs kept the hot anions from pairing. So fast a quench leaves more disorder than a real glass has, and the composition may really crystallise or unmix.", "caution": "Some of these results are doubtful; see the notes after them.", "cell": "Number 3 of 6. One cell's values scatter about the glass's.", "atoms_in_the_cell": {"B": 13, "N": 9, "O": 56, "Si": 25}, "structure": {"method": "A learned potential's quench, last relaxed in r²SCAN+rVV10 by our DFT code.", "cubic_cell_side_angstrom": 11.132, "positions_angstrom": {"B": [[7.98, 7.34, 9.52], [11.12, 2.57, 9.34], [9.47, 6.71, 2.24], [5.01, 0.16, 10.18], [2.28, 5.37, 8.08], [6.97, 3.88, 8.3], [1.03, 6.07, 5.8], [3.29, 2.29, 2.86], [6.9, 3.13, 10.62], [5.46, 5.68, 7.95], [5.56, 3.6, 6.34], [5.42, 6.02, 10.54], [4.21, 7.76, 7.13]], "N": [[6.1, 4.58, 7.31], [4.82, 2.53, 6.96], [8.16, 10.55, 2.78], [10.66, 0.8, 1.75], [4.68, 2.51, 2.49], [5.55, 11.13, 1.98], [2.92, 1.36, 8.0], [8.68, 6.63, 10.34], [8.73, 5.54, 1.8]], "O": [[8.15, 9.66, 0.16], [3.03, 8.35, 7.48], [5.65, 3.69, 4.98], [7.42, 8.15, 8.67], [0.48, 2.63, 4.27], [1.98, 4.54, 0.05], [2.44, 9.09, 9.93], [1.3, 10.25, 7.92], [2.35, 2.68, 1.94], [0.36, 7.27, 5.85], [0.43, 7.93, 8.38], [7.26, 9.99, 6.83], [1.9, 7.22, 0.43], [8.96, 7.96, 2.03], [6.99, 3.77, 2.77], [6.43, 8.69, 1.72], [1.78, 5.64, 6.85], [9.3, 3.83, 3.92], [0.33, 1.44, 8.63], [9.56, 1.15, 4.36], [2.18, 5.39, 2.54], [6.47, 2.24, 0.43], [9.05, 0.95, 10.69], [3.92, 8.83, 1.09], [10.7, 6.66, 2.86], [10.71, 9.9, 2.94], [9.05, 10.2, 8.86], [7.82, 4.08, 10.93], [2.98, 4.21, 8.33], [9.96, 3.2, 6.28], [4.79, 10.98, 6.48], [0.19, 4.23, 2.12], [9.05, 2.75, 1.55], [10.65, 9.96, 11.08], [2.92, 1.69, 4.03], [5.46, 10.1, 10.65], [10.87, 3.74, 8.68], [5.34, 0.47, 8.9], [11.01, 2.56, 10.72], [1.65, 9.82, 1.28], [6.43, 3.13, 9.32], [5.91, 5.95, 9.25], [0.86, 5.27, 4.72], [6.1, 10.0, 4.46], [2.08, 6.18, 9.15], [9.37, 8.37, 6.98], [6.66, 1.44, 4.0], [4.44, 6.44, 7.43], [4.1, 6.05, 10.82], [4.31, 1.03, 11.03], [10.02, 5.8, 7.37], [5.18, 8.4, 6.4], [2.31, 3.2, 6.05], [1.17, 0.87, 6.05], [8.31, 3.9, 8.13], [6.3, 6.04, 0.44]], "Si": [[0.15, 10.36, 1.43], [10.6, 7.34, 7.21], [3.2, 2.94, 7.37], [5.23, 1.5, 1.17], [5.96, 2.87, 3.61], [1.8, 8.82, 8.45], [4.55, 0.97, 7.6], [2.47, 8.75, 0.39], [8.3, 9.24, 7.8], [8.57, 3.98, 2.48], [9.24, 10.49, 10.45], [1.4, 0.68, 7.67], [7.89, 5.63, 0.29], [2.51, 5.99, 10.69], [5.83, 9.83, 6.04], [1.73, 4.11, 1.58], [9.79, 4.2, 7.57], [5.3, 9.67, 1.09], [10.07, 2.68, 4.74], [0.63, 5.48, 3.13], [7.99, 9.18, 1.71], [9.96, 1.84, 0.6], [9.72, 0.12, 3.08], [6.61, 11.08, 3.35], [1.73, 2.05, 5.08]]}}, "density": {"method": "The volume that VASP's r²SCAN+rVV10 gave after the learned potential's quench.", "known_error": "It was 4% from the measured density (root mean square) in 45 oxide glasses and dense films.", "g_per_cm3": 2.24}, "thermal_conductivity": {"method": "Calculated by the harmonic theory of Allen and Feldman, in r²SCAN+rVV10 without spin, by our plane-wave PAW DFT code. That relaxed the cell's atoms again at its volume, to 0.003 eV/Å, and found its force constants by perturbation theory, at 500 eV and Γ. They were interpolated to 4×4×4 wavevectors, with the long-ranged forces of the Born charges. A mode's diffusivity sums its couplings to the others by the heat flux, and we gave that sum's delta function a Gaussian's standard deviation of 1.7 meV, which is four spacings of the lower half of the modes. The modes have Bose–Einstein statistics, and the structure is frozen at every temperature. Anharmonicity, the long free paths of sound waves, any electrons' heat and a film's interfaces are left out.", "known_error": "It usually reads low, and it failed its check on films. For about 55 bulk oxide glasses at room temperature, it gave a median 0.8 of the measured value, and 0.65 to 1.1 for eight in ten. About a quarter of those were measured as diffusivities, which we multiplied by our own heat capacities. For 19 oxide and nitride films the median was 0.8 too, but that range was 0.5 to 1.6, and it predicted the changes between one laboratory's films no better than assuming none. In–Zn and In–Ga–Zn oxides read 0.45 to 0.75, and no oxide of Hf or Zr could be checked. Other temperatures are nearly unchecked, and the cold values can be much lower still, as Si₃N₄'s was at 100 K.", "at_300_k_w_per_m_k": 0.843, "along_x_y_and_z_at_300_k_w_per_m_k": [0.804, 0.836, 0.89], "by_temperature_w_per_m_k": {"100 K": 0.383, "150 K": 0.553, "200 K": 0.677, "250 K": 0.771, "300 K": 0.843, "400 K": 0.946, "500 K": 1.01, "600 K": 1.06}}, "dielectric_response": {"method": "Perturbation theory in r²SCAN+rVV10 by our DFT code, on a shifted 2×2×2 mesh, with the ions' part from the harmonic modes at Γ. One soft mode can dominate that part in a cell.", "known_error": "These weren't themselves checked against measurements. In 356 oxide cells both constants were a median 2% above those of a method in VASP, whose static constant erred by about 25% against measured oxides. That one was 1.6 to 1.8 times too high for five of nine films with much La or Zr, and only 0.4 to 0.6 of the four highest measured constants, those of Nb₂O₅, SrTa₂O₆, LaLuO₃ and a bismuth borate.", "electronic_dielectric_constant": 2.35, "static_dielectric_constant": 4.11, "mean_born_charges_e": {"B": 2.23, "N": -1.89, "O": -1.64, "Si": 3.2}}, "notes_on_the_results": {"caution": ["In this cell, as last relaxed in r²SCAN+rVV10 by our DFT code, boron has only two neighbours within 2 Å at 1 of 13 sites. The learned potential's fast quench often leaves such atoms, which a real glass needn't have. In r²SCAN+rVV10, cells with them typically have a harmonic mode at 1,800 to 2,100 cm⁻¹, which cells without them lack."]}, "run_times": ["r²SCAN+rVV10 relaxation, perturbation theory with a field and Allen–Feldman sums in our DFT code (103 atoms): 466 s on 16 vCPUs (AMD EPYC)."]}